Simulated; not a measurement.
{"material": "Zn(0001) on SrO-ended SrTiO₃(001) (cubic perovskite structure)", "family": "metal films on oxides and halides", "design": {"metal": "Zn(0001)", "substrate": "SrTiO3(001):SrO"}, "interface": "Zn(0001) on SrO-ended SrTiO₃(001) (cubic perovskite structure)", "metal_structure": "hcp", "model": "A clean film on a clean face, at 0 K. It is strained to a common cell with at least six of its atoms to a layer, and never to a smaller one or a multiple of that, even where the two lattices match, so it usually meets the face at many different sites. The work of adhesion is the work to part them, or twice the metal's surface energy if that is less. The contact angle follows from it by the Young–Dupré equation.", "method": "r²SCAN+rVV10 with PAW at 450 eV, in the DFT code. The learned potential PET-MAD searched for the face's reconstruction and the film's placing, and DFT relaxed the lowest that it found, with the ceramic's lower half held and the film's outer layers rigid. There is no dipole correction. The metal's surface energy is for the film's own strain, by r²SCAN+rVV10, with its own PAW datasets and a smooth cutoff centred on 360 eV. The crystal was strained in the plane as the film is, and its planes' spacing was relaxed. A slab of eight such planes, with one cell in the plane and so no room to reconstruct, was relaxed along its normal, and counted from that crystal. Left free, its planes had moved sideways by under 0.5 Å. With no strain that method gives 0.58 J/m², against 0.58 at 450 eV in the DFT code. Each material's crystal, the ceramic's surface energy and an insulator's band edges were calculated once beforehand, and aren't among this design's timed runs. The crystals and edges are from the DFT code, and a surface energy whose method isn't given above is from the DFT code.", "check_against_measurements": {"summary": "The work of adhesion was compared with published wetting, mostly read at second hand (Harding 1970, Ogino 1973, Li 1992, Gladkikh 2015, and others). Nearly all is of liquid drops, whose works were divided by 0.78, the median ratio of the liquids' measured tensions to the calculated surface energies. On 46 pairs, changes were 0.73 J/m² off, against 0.84 for predicting none, but changes of substrate alone were no better than predicting none, and Fe, Co and Ni on silica came out about 1 J/m² too low. So the least change is supported only for a change of metal. A single contact angle, fitted to all pairs, does better, at 0.60. Pairs that reacted in the laboratory were left out, though some are allowed here, such as Ti on MgO. The angle was not scored, and the height and the barrier are unchecked. Three pairs that were found later, on Y₂O₃ and BaTiO₃, were missed by 0.4 to 0.6 J/m², and leave those figures nearly as they are. Only 16 of the listed crystals were compared, so the rest are unchecked, as are films of Sb, Bi and compounds.", "properties": {"work of adhesion": {"bar": "missed, with an error in a change of 0.73 J/m² where at most 0.45 was allowed, and 73% of signs right where 80% were needed", "least_change_taken_as_resolved": "0.8 J/m²"}}, "failed": {"a work of adhesion's change between two substrates": "an error in a change of 0.68 J/m², against a bar of 0.45 and 0.60 for predicting no change"}}, "warnings": ["A barrier below about 1 eV may be no barrier at all, since r²SCAN's Fermi level stops near its own conduction edge, which lies up to 0.8 eV below HSE06's.", "There is no Hubbard U, and no spin unless the metal is a magnet, so electrons that pass to the oxide's cations are poorly described."], "caution": "Some of these results are doubtful; see the notes after them.", "work_of_adhesion_J_per_m2": 0.72, "work_to_part_J_per_m2": 0.72, "work_to_part_before_sides_relax_J_per_m2": 1.19, "work_to_part_by_PET_MAD_J_per_m2": 0.5, "given_back_as_sides_relax_J_per_m2": {"film": 0.37, "ceramic": 0.11}, "contact_angle_degrees": 86, "metal_surface_energy_J_per_m2": 0.67, "ceramic_surface_energy_mean_of_both_faces_J_per_m2": 1.43, "first_layer_above_highest_ceramic_atom_angstrom": 2.75, "first_layer_to_nearest_ceramic_atom": {"Zn–Sr": {"least_angstrom": 3.28, "mean_angstrom": 3.45, "film_atoms": 12, "film_atoms_near_the_least": 10, "near_means_within_angstrom": 0.35}, "Zn–O": {"least_angstrom": 2.03, "mean_angstrom": 3.21, "film_atoms": 12, "film_atoms_near_the_least": 3, "near_means_within_angstrom": 0.35}, "Zn–Ti": {"least_angstrom": 4.02, "mean_angstrom": 4.99, "film_atoms": 12, "film_atoms_near_the_least": 3, "near_means_within_angstrom": 0.35}}, "in_the_top_angstrom_of_a_cell_of_the_bare_face": "1 O and 1 Sr", "area_angstrom2": 75.9, "film_principal_strains": [0.0528, 0.013], "angle_as_laid_between_film_shortest_in_plane_bond_and_face_shortest_repeat_degrees": 14.0, "k_mesh": [5, 2, 1], "electron_barrier_with_HSE06_edges_eV": 0.72, "ceramic_HSE06_gap_on_its_mesh_eV": 3.36, "barrier_range_over_the_middle_atoms_eV": 0.35, "barrier_definition": "The bulk's HSE06 conduction edge, lined up on the electrostatic potential at the slab's middle atoms, less the slab's r²SCAN+rVV10 Fermi level. The range is the span of those atoms' line-ups. That span is between single sites of a thin, relaxed slab, and isn't the mean's error. In 173 test designs the innermost atoms alone moved the mean by at most about 0.25 eV.", "bulk_HSE06_and_r2SCAN_edges_seconds_on_16_CPUs": 19, "structure_relaxed_by_PET_MAD": {"cell_angstrom": [[3.897, 3.897, 0.0], [-11.691, 7.794, 0.0], [0.0, 0.0, 30.717]], "elements": ["Sr", "Sr", "Sr", "Sr", "Sr", "O", "O", "O", "O", "O", "Ti", "Ti", "Ti", "Ti", "Ti", "O", "O", "O", "O", "O", "O", "O", "O", "O", "O", "Sr", "Sr", "Sr", "Sr", "Sr", "O", "O", "O", "O", "O", "Ti", "Ti", "Ti", "Ti", "Ti", "O", "O", "O", "O", "O", "O", "O", "O", "O", "O", "Sr", "Sr", "Sr", "Sr", "Sr", "O", "O", "O", "O", "O", "Ti", "Ti", "Ti", "Ti", "Ti", "O", "O", "O", "O", "O", "O", "O", "O", "O", "O", "Zn", "Zn", "Zn", "Zn", "Zn", "Zn", "Zn", "Zn", "Zn", "Zn", "Zn", "Zn", "Zn", "Zn", "Zn", "Zn", "Zn", "Zn", "Zn", "Zn", "Zn", "Zn", "Zn", "Zn", "Zn", "Zn", "Zn", "Zn", "Zn", "Zn", "Zn", "Zn", "Zn", "Zn", "Zn", "Zn", "Zn", "Zn", "Zn", "Zn", "Zn", "Zn", "Zn", "Zn", "Zn", "Zn", "Zn", "Zn"], "positions_angstrom": [[-7.769, 7.787, 15.112], [-3.915, 3.918, 15.156], [-3.887, 7.782, 15.159], [-11.712, 7.783, 15.04], [-0.022, 3.932, 15.113], [-5.809, 5.813, 15.207], [-1.875, 1.96, 15.333], [-1.991, 5.87, 15.205], [-5.836, 9.819, 15.328], [1.889, 1.89, 15.309], [-5.838, 5.837, 13.365], [-1.961, 1.969, 13.324], [-1.969, 5.863, 13.362], [-5.833, 9.74, 13.321], [-9.76, 9.735, 13.316], [-7.804, 5.862, 13.324], [0.021, 5.858, 13.354], [-3.896, 5.84, 13.251], [-7.8, 9.737, 13.35], [0.001, 1.94, 13.292], [-5.836, 7.818, 13.352], [-1.931, 3.887, 13.319], [-5.853, 3.9, 13.258], [-9.748, 7.797, 13.291], [1.937, 3.891, 13.354], [-7.778, 7.78, 11.302], [-3.914, 3.912, 11.3], [-3.885, 7.781, 11.3], [-0.005, -0.001, 11.297], [-0.018, 3.916, 11.303], [-5.867, 5.874, 11.323], [-1.953, 1.933, 11.364], [-1.918, 5.827, 11.323], [-5.858, 9.739, 11.363], [1.959, 1.962, 11.356], [-5.846, 5.846, 9.406], [-1.949, 1.949, 9.406], [-1.949, 5.846, 9.406], [-5.846, 9.743, 9.406], [1.948, 1.949, 9.406], [-7.794, 5.846, 9.406], [0.0, 5.846, 9.406], [-3.897, 5.846, 9.406], [-7.794, 9.743, 9.406], [0.0, 1.949, 9.406], [-5.846, 7.794, 9.406], [-1.949, 3.897, 9.406], [-5.846, 3.897, 9.406], [-9.743, 7.794, 9.406], [1.948, 3.897, 9.406], [-7.781, 7.809, 7.338], [-3.884, 3.912, 7.338], [-3.884, 7.809, 7.338], [0.014, 0.015, 7.338], [0.014, 3.912, 7.338], [-5.857, 5.836, 7.431], [-1.96, 1.939, 7.431], [-1.96, 5.836, 7.431], [-5.857, 9.734, 7.431], [1.937, 1.939, 7.431], [-5.798, 5.894, 5.595], [-1.901, 1.997, 5.595], [-1.901, 5.894, 5.595], [-5.798, 9.791, 5.595], [1.996, 1.997, 5.595], [-7.84, 5.808, 5.501], [-0.046, 5.808, 5.501], [-3.943, 5.808, 5.501], [-7.84, 9.705, 5.501], [-0.046, 1.911, 5.501], [-5.888, 7.754, 5.5], [-1.991, 3.857, 5.5], [-1.991, 7.754, 5.5], [-9.785, 7.754, 5.5], [1.906, 3.857, 5.5], [-15.077, 17.5, 18.305], [-12.432, 16.854, 18.363], [-16.97, 15.519, 18.387], [-14.357, 14.889, 18.374], [-11.792, 14.237, 18.379], [-9.445, 13.591, 17.343], [-6.083, 13.444, 17.287], [-9.832, 16.143, 18.296], [-11.127, 11.636, 18.369], [-8.165, 11.278, 18.298], [-17.574, 17.828, 17.325], [-15.658, 20.141, 18.356], [-16.577, 17.119, 20.576], [-13.952, 16.442, 20.603], [-14.64, 19.059, 20.575], [-15.894, 14.482, 20.628], [-13.272, 13.796, 20.59], [-10.619, 13.175, 20.563], [-8.059, 12.578, 20.562], [-11.314, 15.752, 20.62], [-8.713, 15.087, 20.567], [-10.015, 10.57, 20.495], [-19.13, 17.785, 20.556], [-17.244, 19.686, 20.464], [-15.012, 17.515, 22.847], [-12.414, 16.865, 22.847], [-16.961, 15.566, 22.847], [-14.363, 14.917, 22.847], [-11.765, 14.267, 22.847], [-9.167, 13.618, 22.847], [-6.568, 12.968, 22.847], [-9.816, 16.216, 22.847], [-11.115, 11.669, 22.847], [-8.517, 11.02, 22.847], [-17.61, 18.164, 22.847], [-15.662, 20.113, 22.847], [-16.528, 17.082, 25.217], [-13.93, 16.432, 25.217], [-14.579, 19.03, 25.217], [-15.878, 14.484, 25.217], [-13.28, 13.834, 25.217], [-10.682, 13.185, 25.217], [-8.084, 12.535, 25.217], [-11.332, 15.783, 25.217], [-8.734, 15.133, 25.217], [-10.032, 10.587, 25.217], [-19.126, 17.731, 25.217], [-17.177, 19.68, 25.217]]}, "structure_relaxed_by_DFT": {"cell_angstrom": [[3.897, 3.897, 0.0], [-11.691, 7.794, 0.0], [0.0, 0.0, 30.717]], "elements": ["Sr", "Sr", "Sr", "Sr", "Sr", "O", "O", "O", "O", "O", "Ti", "Ti", "Ti", "Ti", "Ti", "O", "O", "O", "O", "O", "O", "O", "O", "O", "O", "Sr", "Sr", "Sr", "Sr", "Sr", "O", "O", "O", "O", "O", "Ti", "Ti", "Ti", "Ti", "Ti", "O", "O", "O", "O", "O", "O", "O", "O", "O", "O", "Sr", "Sr", "Sr", "Sr", "Sr", "O", "O", "O", "O", "O", "Ti", "Ti", "Ti", "Ti", "Ti", "O", "O", "O", "O", "O", "O", "O", "O", "O", "O", "Zn", "Zn", "Zn", "Zn", "Zn", "Zn", "Zn", "Zn", "Zn", "Zn", "Zn", "Zn", "Zn", "Zn", "Zn", "Zn", "Zn", "Zn", "Zn", "Zn", "Zn", "Zn", "Zn", "Zn", "Zn", "Zn", "Zn", "Zn", "Zn", "Zn", "Zn", "Zn", "Zn", "Zn", "Zn", "Zn", "Zn", "Zn", "Zn", "Zn", "Zn", "Zn", "Zn", "Zn", "Zn", "Zn", "Zn", "Zn"], "positions_angstrom": [[-7.765, 7.783, 15.089], [-3.907, 3.926, 15.131], [-3.866, 7.785, 15.133], [-11.714, 7.772, 15.018], [-0.014, 3.925, 15.09], [-5.83, 5.808, 15.187], [-1.86, 1.954, 15.313], [-1.988, 5.861, 15.188], [-5.832, 9.836, 15.311], [1.853, 1.859, 15.292], [-5.827, 5.838, 13.347], [-1.952, 1.968, 13.308], [-1.956, 5.863, 13.348], [-5.823, 9.74, 13.305], [-9.758, 9.727, 13.306], [-7.808, 5.866, 13.293], [0.02, 5.857, 13.331], [-3.898, 5.833, 13.238], [-7.809, 9.724, 13.344], [-0.006, 1.933, 13.26], [-5.831, 7.817, 13.332], [-1.932, 3.882, 13.298], [-5.859, 3.896, 13.239], [-9.76, 7.79, 13.26], [1.931, 3.883, 13.34], [-7.776, 7.781, 11.296], [-3.909, 3.911, 11.292], [-3.882, 7.782, 11.292], [-0.004, -0.003, 11.292], [-0.014, 3.914, 11.296], [-5.867, 5.875, 11.312], [-1.954, 1.926, 11.351], [-1.921, 5.823, 11.313], [-5.87, 9.738, 11.352], [1.961, 1.96, 11.345], [-5.846, 5.846, 9.406], [-1.949, 1.949, 9.406], [-1.949, 5.846, 9.406], [-5.846, 9.743, 9.406], [1.948, 1.949, 9.406], [-7.794, 5.846, 9.406], [0.0, 5.846, 9.406], [-3.897, 5.846, 9.406], [-7.794, 9.743, 9.406], [0.0, 1.949, 9.406], [-5.846, 7.794, 9.406], [-1.949, 3.897, 9.406], [-5.846, 3.897, 9.406], [-9.743, 7.794, 9.406], [1.948, 3.897, 9.406], [-7.781, 7.809, 7.338], [-3.884, 3.912, 7.338], [-3.884, 7.809, 7.338], [0.014, 0.015, 7.338], [0.014, 3.912, 7.338], [-5.857, 5.836, 7.431], [-1.96, 1.939, 7.431], [-1.96, 5.836, 7.431], [-5.857, 9.734, 7.431], [1.937, 1.939, 7.431], [-5.798, 5.894, 5.595], [-1.901, 1.997, 5.595], [-1.901, 5.894, 5.595], [-5.798, 9.791, 5.595], [1.996, 1.997, 5.595], [-7.84, 5.808, 5.501], [-0.046, 5.808, 5.501], [-3.943, 5.808, 5.501], [-7.84, 9.705, 5.501], [-0.046, 1.911, 5.501], [-5.888, 7.754, 5.5], [-1.991, 3.857, 5.5], [-1.991, 7.754, 5.5], [-9.785, 7.754, 5.5], [1.906, 3.857, 5.5], [-15.054, 17.51, 18.273], [-12.433, 16.848, 18.327], [-16.961, 15.53, 18.341], [-14.353, 14.878, 18.314], [-11.774, 14.23, 18.329], [-9.414, 13.575, 17.345], [-6.133, 13.362, 17.306], [-9.816, 16.137, 18.27], [-11.111, 11.622, 18.313], [-8.225, 11.24, 18.257], [-17.571, 17.867, 17.331], [-15.658, 20.139, 18.313], [-16.567, 17.124, 20.509], [-13.944, 16.438, 20.533], [-14.621, 19.053, 20.523], [-15.875, 14.488, 20.556], [-13.261, 13.802, 20.53], [-10.617, 13.169, 20.498], [-8.06, 12.562, 20.487], [-11.301, 15.756, 20.54], [-8.702, 15.088, 20.5], [-10.009, 10.56, 20.446], [-19.122, 17.778, 20.497], [-17.227, 19.69, 20.414], [-15.012, 17.518, 22.75], [-12.414, 16.869, 22.75], [-16.961, 15.57, 22.75], [-14.362, 14.92, 22.75], [-11.764, 14.271, 22.75], [-9.166, 13.621, 22.75], [-6.568, 12.972, 22.75], [-9.816, 16.219, 22.75], [-11.115, 11.673, 22.75], [-8.517, 11.023, 22.75], [-17.61, 18.168, 22.75], [-15.662, 20.116, 22.75], [-16.528, 17.085, 25.121], [-13.93, 16.436, 25.121], [-14.579, 19.034, 25.121], [-15.878, 14.487, 25.121], [-13.28, 13.838, 25.121], [-10.682, 13.188, 25.121], [-8.084, 12.539, 25.121], [-11.332, 15.786, 25.121], [-8.733, 15.137, 25.121], [-10.032, 10.59, 25.121], [-19.126, 17.735, 25.121], [-17.177, 19.683, 25.121]]}, "notes_on_the_results": {"warnings": ["To fit the cell, the film's area is enlarged by over 5%. The metal's surface energy is that strained film's. The comparison with measurements used unstrained ones, so it doesn't test this one.", "The work to part, the contact angle and any cap on the work of adhesion are the strained film's too. A thick film or a drop would shed the strain, and its values would need a less strained cell."]}, "run_times": ["search of a film's placings with PET-MAD (123 atoms): 115 s on 16 vCPUs (AMD EPYC).", "r²SCAN+rVV10 relaxation of a slab, 5 runs (48 to 123 atoms): 63 to 341 s each on 16 vCPUs (AMD EPYC).", "r²SCAN+rVV10 levels of a slab (123 atoms): 108 s on 16 vCPUs (Intel Xeon).", "r²SCAN+rVV10 relaxation of a metal's crystal and slab, 4 runs (2 atoms): 11 to 39 s each on 16 vCPUs (AMD EPYC, Intel Xeon)."]}